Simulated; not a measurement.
{"formula": "(H3O)In(HPO3)2", "space_group": "P6_3mc", "property": "Pockels effect", "method": {"name": "r²SCAN perturbation theory for χ⁽²⁾, the Raman tensors and the Born charges, and r²SCAN+rVV10 finite displacements for the vibrations at Γ, in a clamped cell at 0 K and at low optical frequency", "program": "The DFT code, with our own scripts for combining those by Veithen, Gonze and Ghosez's formula", "known_error": "In our tests of χ⁽²⁾, from which the electrons' part follows, on 17 crystals with gaps over 1.5 eV in r²SCAN, a main entry was typically 15% from the one measured with infrared light and at worst 3 times it, in NaNO₂, and small entries were far rougher."}, "notes": ["The electrons' response keeps r²SCAN's own gap, which is about 4.8 eV on its k-mesh, though a mesh can miss the band edges. The electrons' part of r doesn't rest on the vibrations, and is given for its own best directions.", "The groups that contain hydrogen are held in one orientation here. In a real crystal such groups often turn or are disordered, which can average their share of the effect away.", "The remaining notes are on the crystal's structure and ground state.", "The gap in r²SCAN+rVV10 is typically 20 to 30% too narrow, by our tests."], "caution": "The crystal's structure or ground state is in some doubt; see the notes after the results.", "values": {"largest_r_pm_per_V": null, "largest_n3r_pm_per_V": null, "largest_n3r_over_the_permittivity_along_the_field_pm_per_V": null, "largest_electrons_part_pm_per_V": 0.24, "refractive_indices_for_light_polarised": {"across c": 1.639, "along c": 1.54}}, "structure": {"cell": {"a": 5.52, "c": 12.239}, "sites": [["In", "2b", "1/3", "2/3", 0], ["H", "2a", 0, 0, 0.0477], ["H", "2b", "1/3", "2/3", 0.7421], ["H", "6c", 0.2346, 0.7654, 0.3335], ["P", "2a", 0, 0, 0.4336], ["P", "2b", "1/3", "2/3", 0.6285], ["O", "2b", "1/3", "2/3", 0.3091], ["O", "6c", 0.1515, 0.8485, 0.8916], ["O", "6c", 0.4858, 0.5142, 0.5941]], "relaxed_in": "r²SCAN+rVV10", "starting_structure": "a measured one from the Crystallography Open Database"}, "ground_state": {"method": "r²SCAN+rVV10", "program": "dft", "energy_above_hull_meV_per_atom": 55, "magnetic_order": "none"}, "notes_on_the_results": {"notes": ["No r is given. A vibration at Γ is imaginary, at 519i cm⁻¹, so in r²SCAN+rVV10 the crystal would distort, unless zero-point motion or heat holds it. The ions' response is given only at a minimum. That vibration's kinetic energy is 87% H and 13% O. Moving the atoms along the vibration at 519i cm⁻¹ would lower the space group to P6_3.", "The remaining notes are on the crystal's structure and ground state.", "Its cell's c ends 7% shorter than in the measured structure from which it began. The calculation leaves out thermal and zero-point expansion."]}, "run_times": {"this_property": ["r²SCAN DFPT Raman tensors and χ⁽²⁾ with their ground state (30 atoms, 18 k-points, 32-point k-mesh for the density and further k-points of its own for the field's response): 85 s on 16 vCPUs (Intel Xeon).", "r²SCAN+rVV10 finite-difference Γ-point phonons with their ground state (30 atoms, 32 k-points): 77 s on 16 vCPUs (AMD EPYC).", "r²SCAN DFPT permittivity and Born charges with their ground state (30 atoms, 32 k-points, further k-points of its own for the field's response): 17 s on 16 vCPUs (AMD EPYC).", "Together these used 48 vCPU-minutes."]}}